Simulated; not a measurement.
{"formula": "LiBa3TaO6", "space_group": "R-3c", "property": "band gap under pressure", "method": {"name": "r²SCAN, from cells of slightly less and more volume with the shape and atoms relaxed, at 0 K", "program": "dft", "known_error": "In our tests of r²SCAN on nine mostly stiff crystals without moments, the gap's dE/d ln V was on average 1.0 eV from the measured one and its dE/dP 7 meV per GPa, though a soft crystal's error per GPa can be many times that."}, "notes": ["The slopes leave out spin–orbit coupling, which can change them.", "The remaining notes are on the crystal's structure and ground state.", "In a wide-gap oxide of Ti, V, Nb, Ta, Mo or W, the gap in r²SCAN is typically 0 to 15% below the measured edge of absorption, by our tests."], "values": {"gap_slope_with_pressure_meV_per_GPa": 13.3, "gap_slope_with_log_volume_eV": -1.23, "least_direct_gap_slope_with_log_volume_eV": -1.36, "hydrostatic_bulk_modulus_GPa": 92.1}, "structure": {"cell": {"a": 10.331, "c": 11.512}, "sites": [["Li", "6a", 0, 0, 0.25], ["Ba", "18e", 0.3517, 0, 0.25], ["Ta", "6b", 0, 0, 0], ["O", "36f", 0.0204, 0.1661, 0.3973]], "relaxed_in": "r²SCAN", "starting_structure": "a guess, made by putting other elements into another crystal's structure, and relaxing or resizing it with learned potentials"}, "ground_state": {"method": "r²SCAN", "program": "dft", "energy_above_hull_meV_per_atom": 0, "band_gap_eV": 3.86, "band_gap_with_spin_orbit_eV": 3.85, "magnetic_order": "none"}, "notes_on_the_results": {"notes": ["With 2% less and more volume (steps of 0.02 in ln V), and the shape and atoms relaxed, the pressure changes by +1.92 and −1.77 GPa, which is a bulk modulus of 92.1 GPa. Each 1% of volume changes a by 0.28% and c by 0.45%.", "The r²SCAN gap changes by +24 meV when squeezed and by −26 meV when stretched, so dE/d ln V is −1.23 eV and dE/dP is 13.3 meV per GPa.", "The least direct gap changes by +26 meV when squeezed and by −28 meV when stretched, so its dE/d ln V is −1.36 eV and its dE/dP is 14.7 meV per GPa."]}, "run_times": {"this_property": ["r²SCAN relaxation in a fixed cell, 5 runs (22 atoms, 128 k-points): from 8 s (3 steps) to 74 s (4 steps) on 16 vCPUs, summing to 2.1 min.", "r²SCAN single point with band energies, 3 runs (22 atoms, 32 k-points, bands at 26 k-points): 8 to 9 s each on 16 vCPUs (Intel Xeon), summing to 25 s.", "Together these used 41 vCPU-minutes."]}}